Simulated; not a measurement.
{"material": "AlN with Zn on 16.7% of the cation sites and Si on 16.7% of the cation sites, as a (0001) film at 0% biaxial strain", "series": ["AlN with 8 X on cation sites and 8 Si on cation sites, in a cell of 48 formula units, as a film at 0% strain: the element X changes", "AlN with 8 Zn on cation sites and 8 X on cation sites, in a cell of 48 formula units, as a film at 0% strain: the element X changes", "AlN with n Zn on cation sites and n Si on cation sites, in a cell of 48 formula units, as a film at 0% strain: the number n changes", "AlN with 8 Zn on cation sites and 8 Si on cation sites, in a cell of 48 formula units, as a film: the strain changes"], "method": "Plane-wave PAW DFT in our DFT code, with static nuclei, in a neutral periodic cell of 48 formula units, Al32Zn8Si8N48. Structures were searched with the learned potential PET-MAD, which also proposed the steps, and relaxed on r²SCAN+rVV10's forces at the k-point (¼, ¼, ¼). Values in r²SCAN, PBEsol and LDA are each relaxed again in that functional, on its own lattice, and HSE06's are single points on the r²SCAN+rVV10 structures. Energies, gaps and charges are taken on four k-points that include Γ, after a search for lower electronic states, which also tries spin in the main method, and in the others if the gap is narrow. A gap is between the last filled and the first empty level there, a defect's included. The smooth cutoff is centred at 570 eV, or 510 eV in HSE06. The film is a bulk cell with no surfaces, whose plane is held at this strain from the same composition's stress-free wurtzite phase (positive is tensile). Its height is free. The cations are in one fixed quasi-random arrangement. Coordinations are Hoppe's effective ones, with their weighted bond lengths. The layered structure is the wurtzite's own cell, relaxed with each column's mean buckling held at zero, so it needn't be a minimum. Two cells' levels are lined up by the mean electrostatic potential at their N atoms. There is no vibrational, surface or interface energy.", "known_errors": ["The checks against measurements give mean differences, for r²SCAN+rVV10 unless another method is named. Our marks were set beforehand. A value's is in brackets, and changes between compositions or stresses have to be within 50% of their size, with 80% going the right way.", "The lattice constant a, against AlScN and GaScN films: 0.8% off on 13 values (mark 1%); the changes are 31% off; 9 of 9 go the right way. This met our marks.", "The ratio c/a, against AlScN, AlBN, GaScN and ZnMgO films: 0.9% off on 20 values (mark 1.5%); the changes are 33% off; 12 of 12 go the right way. This met our marks.", "The HSE06 gap, against AlScN, AlBN, AlYN and ZnMgO films: 12% off on 13 values (mark 10%); the changes are 39% off; 7 of 8 go the right way. This missed our marks.", "The dopant's share past which rock salt is lower than wurtzite, against where it first appears in films: 33% off on 4 values (mark 25%). This missed our marks. It's 49% against 35 to 40% in AlScN, 37% against 58% in ZnMgO, and 19% against 30% in AlCrN.", "Other dopants weren't checked, nor the effects of vacancies or strain.", "VASP's r²SCAN+rVV10 differs by 1% on 7 energies (of 339 meV per formula unit on average).", "In undoped crystals, on 33 energies (of 350 meV per formula unit on average), the differences from the RPA are 3% for r²SCAN+rVV10, 5% for r²SCAN, 9% for PBEsol, 6% for LDA and 4% for HSE06.", "A doped cell's stress-free phases are searched twice, the second time harder. So a lower form may remain.", "Another quasi-random arrangement of the dopants changed 36 energies between phases by 5% on average, and 27 meV per formula unit at most."], "energy_over_the_wurtzite_phase_meV_per_formula_unit": {"layered hexagonal (held flat)": {"r²SCAN+rVV10": 509.5, "r²SCAN": 511.1, "PBEsol": 470.1, "LDA": 484.0, "HSE06": 510.3, "methods_agree_on_the_sign": "yes"}}, "lowest_of_these": {"r²SCAN+rVV10": "wurtzite", "r²SCAN": "wurtzite", "PBEsol": "wurtzite", "LDA": "wurtzite", "HSE06": "wurtzite"}, "changes": {"from": "AlN with Zn on 16.7% of the cation sites and Si on 16.7% of the cation sites, stress-free", "the layered hexagonal (held flat) phase's energy over the wurtzite phase's, in meV per formula unit": {"r²SCAN+rVV10": 177.2, "r²SCAN": 168.8, "PBEsol": 178.8, "LDA": 190.6, "HSE06": 182.1, "methods_agree_on_the_sign": "yes"}, "the wurtzite phase's gap, in eV": {"r²SCAN+rVV10": 0.0, "r²SCAN": 0.0, "PBEsol": 0.0, "LDA": 0.01, "HSE06": 0.0, "methods_agree_on_the_sign": "too close to tell"}, "the wurtzite phase's last filled and first empty levels, in eV": {"HSE06": [0.0, 0.0]}}, "phases": {"wurtzite": {"search": "PET-MAD relaxed 17 starts, of which 17 kept this phase, and r²SCAN+rVV10 refined 1.", "r²SCAN+rVV10": {"a_A": 3.098, "c_A": 4.998, "c_over_a": 1.613, "mean_u": 0.3792, "least_and_most_buckling_of_a_column_A": [0.5, 0.71], "volume_per_cation_site_A3": 20.77, "by_element": {"Al": {"coordination": 3.9, "bond_A": 1.881, "bader_charge_e": 2.5}, "Zn": {"coordination": 3.9, "bond_A": 2.007, "bader_charge_e": 1.11}, "Si": {"coordination": 3.9, "bond_A": 1.767, "bader_charge_e": 3.15}, "N": {"coordination": 3.7, "bond_A": 1.867, "bader_charge_e": -2.38}}, "mean_stress_in_the_plane_GPa": 0.0}, "r²SCAN": {"a_A": 3.103, "c_A": 5.005}, "PBEsol": {"a_A": 3.105, "c_A": 5.007}, "LDA": {"a_A": 3.079, "c_A": 4.968}, "gap_eV": {"r²SCAN+rVV10": 3.09, "r²SCAN": 3.1, "PBEsol": 2.51, "LDA": 2.76, "HSE06": 3.97}}, "layered hexagonal (held flat)": {"r²SCAN+rVV10": {"a_A": 3.098, "c_A": 4.601, "c_over_a": 1.485, "mean_u": 0.5, "least_and_most_buckling_of_a_column_A": [0.0, 0.0], "volume_per_cation_site_A3": 19.12, "by_element": {"Al": {"coordination": 3.4, "bond_A": 1.818, "bader_charge_e": 2.52}, "Zn": {"coordination": 3.4, "bond_A": 1.917, "bader_charge_e": 1.14}, "Si": {"coordination": 3.3, "bond_A": 1.706, "bader_charge_e": 3.16}, "N": {"coordination": 3.3, "bond_A": 1.803, "bader_charge_e": -2.4}}, "mean_stress_in_the_plane_GPa": -27.0}, "r²SCAN": {"a_A": 3.103, "c_A": 4.64}, "PBEsol": {"a_A": 3.105, "c_A": 4.572}, "LDA": {"a_A": 3.079, "c_A": 4.522}, "gap_eV": {"r²SCAN+rVV10": 3.05, "r²SCAN": 3.05, "PBEsol": 2.44, "LDA": 2.67, "HSE06": 3.96}, "last_filled_and_first_empty_levels'_shifts_from_the_wurtzite_phase_eV": {"HSE06": [0.47, 0.46]}}}, "r²SCAN+rVV10_structure_of_the_wurtzite_phase": {"cell_A": [[9.294, 0.0, 0.0], [0.0, 10.732, 0.0], [0.0, 0.0, 9.996]], "fractional_positions": {"Al": "0.9986 0.9952 0.9989; 0.1685 0.2479 0.0006; 0.0023 0.1651 0.2498; 0.0017 0.9982 0.5014; 0.1699 0.2487 0.5035; 0.0016 0.1655 0.7491; 0.1660 0.4162 0.7449; 0.9957 0.6662 0.2481; 0.1680 0.9177 0.2491; 0.0034 0.5004 0.5032; 0.9992 0.6668 0.7478; 0.1664 0.9139 0.7486; 0.3311 0.1639 0.2471; 0.4966 0.4184 0.2490; 0.4964 0.2492 0.5020; 0.3311 0.5012 0.0022; 0.5003 0.7485 0.9950; 0.5023 0.9213 0.2529; 0.5019 0.7543 0.5012; 0.5013 0.9158 0.7513; 0.8359 0.2509 0.9971; 0.6655 0.1683 0.2501; 0.6650 0.0026 0.5005; 0.8347 0.2471 0.5011; 0.6628 0.1691 0.7493; 0.8348 0.4167 0.7467; 0.6680 0.4995 0.9983; 0.8295 0.9192 0.2542; 0.6649 0.4998 0.5015; 0.8330 0.7537 0.5015; 0.6675 0.6663 0.7496; 0.8329 0.9194 0.7496", "Zn": "0.1671 0.4120 0.2521; 0.3377 0.9989 0.9971; 0.3355 0.0015 0.5050; 0.3362 0.1647 0.7513; 0.5016 0.4160 0.7501; 0.3365 0.6706 0.7473; 0.6660 0.0020 0.9992; 0.8259 0.7542 0.9978", "Si": "0.0017 0.4994 0.9987; 0.1699 0.7450 0.9979; 0.1593 0.7503 0.4993; 0.4994 0.2543 0.0025; 0.3342 0.6638 0.2486; 0.3288 0.4968 0.5035; 0.8349 0.4177 0.2491; 0.6682 0.6658 0.2555", "N": "0.9984 0.9964 0.1904; 0.1642 0.2420 0.1858; 0.0013 0.1661 0.4383; 0.1728 0.4229 0.4498; 0.0021 0.0005 0.6884; 0.1563 0.2549 0.6887; 0.0014 0.1652 0.9410; 0.1579 0.4215 0.9445; 0.9817 0.5015 0.1786; 0.1749 0.7412 0.1836; 0.0066 0.6668 0.4378; 0.1551 0.8976 0.4344; 0.9988 0.5017 0.6897; 0.1550 0.7508 0.6713; 0.0188 0.6549 0.9449; 0.1544 0.8943 0.9407; 0.3337 0.9956 0.2009; 0.5018 0.2545 0.1840; 0.3329 0.1777 0.4322; 0.4890 0.4274 0.4387; 0.3316 0.9875 0.7003; 0.5087 0.2484 0.6811; 0.3441 0.1835 0.9545; 0.4984 0.4137 0.9600; 0.3401 0.5137 0.1915; 0.5014 0.7368 0.1993; 0.3214 0.6632 0.4325; 0.5106 0.9109 0.4359; 0.3249 0.4989 0.6738; 0.5122 0.7514 0.6822; 0.3248 0.6679 0.9519; 0.5029 0.9049 0.9360; 0.6679 0.0038 0.2012; 0.8331 0.2635 0.1911; 0.6671 0.1729 0.4368; 0.8371 0.4191 0.4262; 0.6682 0.0032 0.6890; 0.8346 0.2512 0.6903; 0.6588 0.1898 0.9416; 0.8454 0.4238 0.9419; 0.6760 0.5040 0.1985; 0.8212 0.7456 0.2063; 0.6666 0.6638 0.4306; 0.8341 0.9179 0.4430; 0.6801 0.5048 0.6835; 0.8350 0.7499 0.6894; 0.6561 0.6569 0.9373; 0.8410 0.9214 0.9323"}}, "run_times": ["one phase's search with PET-MAD, and its r²SCAN+rVV10 relaxations in our DFT code (96 atoms): 139 s on 4 vCPUs (AMD EPYC).", "one phase's search with PET-MAD, and its r²SCAN+rVV10 relaxations in our DFT code (96 atoms): 171 s on 8 vCPUs (AMD EPYC).", "one phase's r²SCAN+rVV10 relaxations in our DFT code as a clamped film, with starts and steps from PET-MAD (96 atoms): 120 s on 8 vCPUs (AMD EPYC).", "one route's r²SCAN+rVV10 relaxations and elastic bands in our DFT code, with starts and steps from PET-MAD (96 atoms): 610 s on 8 vCPUs (AMD EPYC 9755).", "r²SCAN+rVV10 single points in our DFT code, with a search for lower electronic states and Bader charges (96 atoms): 358 s on 8 vCPUs (AMD EPYC 9755).", "the phases, bands and saddle relaxed again in r²SCAN, in our DFT code, with steps from PET-MAD (96 atoms): 513 s on 8 vCPUs (AMD EPYC 9755).", "r²SCAN single points in our DFT code, with a search for lower electronic states (96 atoms): 78 s on 8 vCPUs (AMD EPYC 9755).", "the phases, bands and saddle relaxed again in PBEsol, in our DFT code, with steps from PET-MAD (96 atoms): 511 s on 8 vCPUs (AMD EPYC 9755).", "PBEsol single points in our DFT code, with a search for lower electronic states (96 atoms): 43 s on 8 vCPUs (AMD EPYC 9755).", "the phases, bands and saddle relaxed again in LDA, in our DFT code, with steps from PET-MAD (96 atoms): 605 s on 8 vCPUs (AMD EPYC 9755).", "LDA single points in our DFT code, with a search for lower electronic states (96 atoms): 64 s on 8 vCPUs (AMD EPYC 9755).", "HSE06 single points in our DFT code, with a search for lower electronic states (96 atoms): 23 s on one H100."]}